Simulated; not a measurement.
{"formula": "BaCaAu2In", "space_group": "I-4m2", "property": "orbital make-up of the electronic states", "method": {"name": "r²SCAN, with Löwdin's projections of the states", "program": "our DFT code", "known_error": "In our tests on 61 crystals, our DFT code and VASP agreed within 0.05 eV on a centre and 1 point on a share nine times in ten, but another choice of orbitals often changes a share by 10 to 60% of itself, and typically moves a centre by 0.1 eV, or by 0.3 for an early metal's d and 0.7 for a metal's p."}, "notes": ["Our DFT code projects the states on free atoms' orbitals, made orthogonal by Löwdin's method, and our own script averages over energy, so counts and shares are approximate.", "A shell's centre is the mean energy of the middle 80% of its filled states, over all its element's atoms, and its marks are the means around their 10% and 90% points. Its count includes its share of the bonds, so a formally empty shell has one too.", "Energies are from the Fermi level, and states are counted down to −12 eV, or −17 for Ba 5p, In 5s and In 5p. A shell may have gaps between its marks, so its centre is a mean and needn't be a level. Weight in a distant band can pull a mark far out, and the centre too.", "Densities of states are of both spins, and are converged to about 5%, except beside narrow peaks and in dips. Those at the Fermi level are averaged over about 0.1 eV, so beside a steep edge they take in its tail.", "The rest of the states lies in shells that aren't named, such as most elements' outer s, or in no orbital, as between the atoms. Most metals' empty p shells aren't projected on, so their neighbours' counts and shares take in part of that weight.", "The empty d shells of Ba and Ca are projected on for the shares, and not for the counts.", "The d shells of Ba and Ca are wide enough to take in part of the neighbours' states, so their weight at the Fermi level can be too high.", "These states are calculated without spin–orbit coupling, which would split Au 5d, Ba 5p and In 5p."], "structure": {"cell": {"a": 4.62, "c": 13.14}, "sites": [["Ba", "2a", 0, 0, 0], ["Ca", "2c", 0, 0.5, 0.25], ["Au", "4e", 0, 0, 0.3931], ["In", "2d", 0, 0.5, 0.75]], "relaxed_in": "r²SCAN", "starting_structure": "a calculated one from the Alexandria database"}, "values": {"filled_shells": {"Ba 5p": {"electrons_per_atom": 6.0, "centre_eV": -14.09, "lower_mark_eV": -14.2, "upper_mark_eV": -14.0}, "Au 5d": {"electrons_per_atom": 9.8, "centre_eV": -4.69, "lower_mark_eV": -5.4, "upper_mark_eV": -4.0}, "In 5s": {"electrons_per_atom": 1.6, "centre_eV": -5.35, "lower_mark_eV": -7.2, "upper_mark_eV": -1.7}, "In 5p": {"electrons_per_atom": 2.8, "centre_eV": -2.1, "lower_mark_eV": -5.1, "upper_mark_eV": -0.3}}, "states_at_the_fermi_level_per_eV_per_atom": 0.55, "mean_states_per_eV_per_atom_in_ranges_from_the_fermi_level": {"−1.5 to 0 eV": 0.43, "−0.3 to 0 eV": 0.53, "0 to 0.3 eV": 0.66, "0 to 1.5 eV": 0.61}, "shares_at_the_fermi_level_percent": {"In 5p": 29, "Ba 5d": 22, "Ca 3d": 17, "Au 5d": 5, "In 5s": 2, "the rest": 25}, "states_at_the_fermi_level_per_eV_per_atom_of_its_element": {"Ba 5d": 0.6, "Ca 3d": 0.47, "Au 5d": 0.069, "In 5s": 0.054, "In 5p": 0.79}}, "ground_state": {"method": "r²SCAN", "program": "our DFT code", "energy_above_hull_meV_per_atom": 57, "magnetic_order": "none"}, "notes_on_the_results": {"notes": ["Within 1.5 eV of the Fermi level the density of states, per eV and atom and averaged over about 0.1 eV, is highest (0.79) at the upper end of that range. Within 1.5 eV of the Fermi level it is lowest (0.064) at −1.40 eV."]}, "run_times": {"this_property": ["Our DFT code, r²SCAN single point with density of states, 2 runs (5 atoms, 8×8×8 k-mesh, 15×15×15 k-mesh for the density of states): 54 to 57 s each on 4 vCPUs (AMD EPYC).", "Of these, the runs added for the analysis of the shells (methods run: r²SCAN) used 3.8 vCPU-minutes.", "Of these, the runs added for the analysis of the Fermi level (methods run: r²SCAN) used 3.6 vCPU-minutes.", "A calculation may also rest on runs that weren't added for it."]}}